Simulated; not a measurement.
{"material": "amorphous Nb₀.₈Si₀.₂O₂.₄ on GaP", "family": "amorphous insulators on silicon, germanium and other cubic channels", "design": {"channel": "GaP", "host": "Nb", "guest": "Si", "share": 0.2, "nitrogen": 0}, "what": "band alignment of amorphous Nb₀.₈Si₀.₂O₂.₄ and GaP(001), as the mean of 10 stacks", "method": "A stack is periodic, with two abrupt interfaces on GaP(001), and has no native oxide, interlayer, hydrogen or fixed charge. Both of the channel's faces end in Ga. The insulator has just enough extra anions to take the electrons of the faces' cut bonds. The insulator was melted and quenched between the faces by the learned potential PET-MAD, with every mass set to 25 u, under restraints that keep the channel whole, its back bonds free of anions, the anions apart and the film unpolarised. Then r²SCAN relaxed it for up to about eight steps at one k-point, with the channel's inner planes held, and lined up the two sides by the potentials at their atoms. The insulator's edges are medians over 6 cells of the glass alone, which PET-MAD quenched and r²SCAN relaxed. They are from PBE0 with 1/ε∞ of exact exchange, in one snapshot of PET-MAD's zero-point and 300 K vibrations. The channel's edges are HSE06's at r²SCAN's lattice, with the valence edge raised as spin–orbit coupling raises r²SCAN's. The code is our DFT code, but for the channel's lattice and spin–orbit shift and the glass's ε∞, which are VASP's. The optical permittivity is from r²SCAN in VASP.", "check_against_measurements": {"summary": "This method failed its check, against internal photoemission from one group on 12 channels and photoemission from seven groups on silicon. Between channels, a change in the insulator's conduction edge over the channel's valence edge was 0.68 eV off (root mean square), where 0.5 was allowed and predicting no change gives 0.70. A change of insulator was 0.69 eV off for electrons, against 0.64, and 0.87 for holes, against 0.92. Without silica, both were about twice as far off as predicting no change. Against internal photoemission, the conduction edges of insulators other than silica lay 0.5 eV too low on silicon, on average, and 0.5 eV too high on germanium. Barriers for holes were 0.7 eV too high on average, and Al₂O₃'s and HfO₂'s on silicon 0.9 to 2.3 eV too high. Nine of the alloy channels weren't compared, SiGe among them. The channel's gap, which the barrier for electrons subtracts, is unchecked, as are the density, the permittivity and the bonds.", "properties": {}}, "caveats": ["The potential feels no long-range field, and it sets where the ions near the interface end up, and so the interface's dipole. Melting eight pairs again in r²SCAN moved their mean barriers by up to 0.7 eV, and the standard errors leave that out.", "A stack has a gap if r²SCAN gives it over 0.3 eV at its one k-point. The others are averaged in, and the mean is unsound if they are the majority.", "By our own rule, a cell is partly crystallised if its cations' strongest Bragg peak is over half a perfect crystal's. Glassy ones have 0.15 to 0.4 of it, and some lie between.", "The hybrid's gaps of these glasses can miss those of real films by about 2 eV either way. Silica's is 9.9 eV against a measured 8.9 (Afanas'ev and Stesmans, 2000)."], "percent_of_stacks_with_a_gap": 90.0, "channel_gap_ev": 2.237, "values": {"electron_barrier_ev": 0.018, "hole_barrier_ev": 3.44, "insulator_gap_ev": 5.695}, "standard_errors_of_sampling": {"electron_barrier_ev": 0.183, "hole_barrier_ev": 0.187, "insulator_gap_ev": 0.061}, "standard_deviation_between_stacks_ev": 0.57, "with_the_glass_edges_from": {"r2scan": {"electron_barrier_ev": -0.784, "hole_barrier_ev": 2.08}, "hse06": {"electron_barrier_ev": -0.487, "hole_barrier_ev": 2.818}, "dielectric_dependent_pbe0_at_rest": {"electron_barrier_ev": 0.056, "hole_barrier_ev": 3.589}}, "partly_crystallised_but_counted_with_the_rest": {"stacks": "0 of 10", "cells_of_the_glass": "0 of 6"}, "definitions": "The barrier for holes is the channel's valence edge less the insulator's, and that for electrons is the insulator's conduction edge less the channel's. By our own rule, the glass's valence edge passes over one filled level for every 20 anions, which in oxides usually puts it 0.2 to 0.7 eV under the highest, and with nitrogen can put it further. Its conduction edge passes over up to as many empty levels that are spread over fewer than ten atoms.", "run_times": ["r²SCAN and HSE06 on the channel's crystal in our DFT code (8 atoms): 15 s on 16 vCPUs (AMD EPYC).", "melt, quench and vibrations of the glass with PET-MAD, 6 runs (102 atoms): 1,927 to 2,257 s each on 4 vCPUs (AMD EPYC).", "r²SCAN relaxation of the glass in our DFT code, 6 runs (102 atoms): 293 to 1,144 s each on 16 vCPUs (AMD EPYC, Intel Xeon).", "levels of the glass in our DFT code, once with HSE06 and twice with dielectric-dependent PBE0, 6 runs (102 atoms): 356 to 1,213 s each on 16 vCPUs (AMD EPYC, Intel Xeon).", "melt and quench of the insulator on the channel with PET-MAD, 10 runs (219 atoms): 562 to 2,182 s each on 16 vCPUs (AMD EPYC, Intel Xeon).", "r²SCAN relaxation of the stack in our DFT code, 10 runs (219 atoms): 243 to 984 s each on 16 vCPUs (AMD EPYC, Intel Xeon)."]}